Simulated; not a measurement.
{"formula": "Sr4BiPO", "space_group": "I4mm", "property": "phonon spectrum", "method": {"name": "harmonic phonons by finite displacements in r²SCAN+rVV10", "program": "The DFT code for the forces and phonopy 4.13 for the interpolation, with our own scripts for the force constants and sums", "known_error": "In our tests of r²SCAN on insulators without moments, the highest optical frequency at Γ, without any longitudinal shift, was typically 1.3% from the measured one (91 crystals) and the entropy at 298 K 1.2% (62), with nine in ten within about 6 and 4%, but one soft polar mode was 30% too low."}, "notes": ["The force constants are from frozen waves at 4 distinct wavevectors, on a superlattice that is at least 9 Å across.", "The LO–TO splitting is from Born charges and ε∞ found by perturbation theory with r²SCAN.", "The optical frequencies at Γ are without the shift of the longitudinal modes.", "On a superlattice under 10 Å across the displacements may be off by 5% or more, since it has few of the long waves on which they rest.", "The sums over the modes are given whether or not the crystal survives to each temperature, and leave out anharmonicity and thermal expansion.", "An instability between the calculated wavevectors could be missed, as could a weak one to a uniform strain.", "The Debye temperature is that of a Debye spectrum with the same mean frequency, and can lie far from the usual one, which rests on the sound waves.", "The dispersion's lines are in the reciprocal axes of the conventional cell, and run from Γ up to the wave that doubles the primitive cell. A point with * is interpolated, which is least sure for the lowest branches, and can make a real mode imaginary. At ζ = 0 the longitudinal modes have their shift for that direction. On a superlattice under 10 Å across, a low mode with * can be off by half or more, as one was in our test of HfVGe.", "Wavevectors q are in the reciprocal axes of the conventional cell.", "The vibrations are calculated without spin–orbit coupling, which can shift them with such heavy atoms.", "The remaining notes are on the crystal's structure and ground state.", "Without spin–orbit coupling, the gap in r²SCAN+rVV10 of a compound of Pb, Bi or Po can be far wider than the real one, as it is in PbTe and Bi₂Te₃.", "With spin–orbit coupling a gap in r²SCAN+rVV10 is usually too narrow, so it needn't be nearer the real one than the gap without."], "structure": {"cell": {"a": 4.863, "c": 17.161}, "sites": [["Sr", "2a", 0, 0, 0], ["Sr", "2a", 0, 0, 0.3554], ["Sr", "4b", 0, 0.5, 0.1578], ["Bi", "2a", 0, 0, 0.8043], ["P", "2a", 0, 0, 0.5336], ["O", "2a", 0, 0, 0.142]], "relaxed_in": "r²SCAN+rVV10", "starting_structure": "a calculated one from the Alexandria database"}, "values": {"has_imaginary_modes": false, "highest_frequency_cm-1": 423, "optical_frequencies_at_gamma_cm-1": [60, 60, 72, 72, 84, 97, 97, 98, 109, 138, 138, 165, 165, 173, 224, 303, 331, 331], "highest_longitudinal_frequency_at_gamma_cm-1": 366, "frequencies_at_zone_boundary_cm-1": {"q = (1/2, 1/2, 0)": [29, 35, 53, 63, 68, 75, 88, 89, 102, 113, 118, 126, 137, 170, 171, 173, 210, 238, 287, 414, 414], "q = (0, 0, 1)": [35, 35, 49, 49, 73, 74, 74, 76, 84, 96, 96, 113, 138, 138, 165, 165, 177, 243, 331, 331, 344], "q = (1/2, 0, 1/2)": [48, 57, 58, 59, 75, 82, 84, 96, 104, 112, 129, 141, 143, 146, 151, 169, 212, 216, 290, 337, 423]}, "dispersion_cm-1": {"(ζ, 0, 0)": {"ζ = 0": [0, 0, 0, 60, 68, 72, 75, 84, 97, 98, 99, 109, 137, 165, 165, 173, 187, 224, 303, 331, 366], "ζ = 1/4*": [39, 40, 54, 60, 62, 84, 89, 93, 96, 101, 108, 116, 141, 156, 165, 179, 198, 217, 296, 334, 396], "ζ = 1/2*": [47, 57, 59, 60, 72, 84, 88, 90, 106, 112, 128, 141, 142, 146, 152, 170, 212, 216, 290, 337, 423], "ζ = 3/4*": [40, 50, 50, 54, 75, 83, 87, 89, 92, 97, 109, 125, 141, 157, 158, 168, 195, 225, 308, 334, 388], "ζ = 1": [35, 35, 49, 49, 73, 74, 74, 76, 84, 96, 96, 113, 138, 138, 165, 165, 177, 243, 331, 331, 344]}, "(ζ, ζ, 0)": {"ζ = 0": [0, 0, 0, 60, 68, 72, 75, 84, 97, 98, 99, 109, 137, 165, 165, 173, 187, 224, 303, 331, 366], "ζ = 1/8*": [26, 29, 47, 58, 66, 75, 85, 91, 97, 98, 104, 112, 140, 164, 165, 181, 186, 220, 299, 342, 376], "ζ = 1/4*": [38, 45, 56, 63, 68, 77, 89, 90, 95, 113, 114, 134, 138, 157, 164, 182, 204, 214, 291, 371, 395], "ζ = 3/8*": [36, 37, 59, 66, 70, 74, 86, 90, 100, 114, 117, 130, 144, 159, 170, 177, 211, 229, 287, 401, 409], "ζ = 1/2": [29, 35, 53, 63, 68, 75, 88, 89, 102, 113, 118, 126, 137, 170, 171, 173, 210, 238, 287, 414, 414]}, "(0, 0, ζ)": {"ζ = 0": [0, 0, 0, 60, 60, 72, 72, 84, 97, 97, 105, 114, 137, 137, 165, 165, 174, 251, 331, 331, 344], "ζ = 1/4*": [12, 12, 20, 59, 59, 72, 72, 84, 97, 97, 105, 112, 138, 138, 165, 165, 174, 250, 331, 331, 344], "ζ = 1/2*": [22, 22, 40, 55, 55, 73, 73, 84, 97, 97, 100, 111, 138, 138, 165, 165, 176, 247, 331, 331, 344], "ζ = 3/4*": [31, 31, 51, 51, 58, 73, 73, 84, 89, 96, 96, 112, 138, 138, 165, 165, 177, 244, 331, 331, 344], "ζ = 1": [35, 35, 49, 49, 73, 74, 74, 76, 84, 96, 96, 113, 138, 138, 165, 165, 177, 243, 331, 331, 344]}}, "density_of_states": {"bin_width_cm-1": 25, "percent_of_modes": [0, 9, 15, 18, 10, 11, 10, 5, 7, 1, 0, 4, 1, 3, 2, 2, 3]}, "mean_frequency_cm-1": 147, "mean_frequency_by_element_cm-1": {"Sr": 111, "Bi": 71, "P": 177, "O": 337}, "debye_temperature_of_the_mean_frequency_K": 282, "widest_gap_cm-1": 36, "branch_groups": [{"branches": 18, "range_cm-1": [0, 251], "kinetic_energy_percent": {"Sr": 66, "Bi": 17, "P": 16}}, {"branches": 3, "range_cm-1": [287, 423], "kinetic_energy_percent": {"O": 92}}], "zero_point_energy_meV_per_atom": 27.4, "vibrational_free_energy_meV_per_atom": {"50 K": 26, "100 K": 20, "200 K": -4, "298 K": -40, "600 K": -192, "1000 K": -454}, "vibrational_entropy_J_per_K_mol_atoms": {"50 K": 6.5, "100 K": 16.3, "200 K": 30.2, "298 K": 39.4, "600 K": 56.3, "1000 K": 68.9}, "isochoric_heat_capacity_J_per_K_mol_atoms": {"50 K": 10.5, "100 K": 17.5, "200 K": 22.2, "298 K": 23.6, "600 K": 24.6, "1000 K": 24.8}, "isochoric_specific_heat_at_298_K_J_per_g_K": 0.272, "mean_on_site_force_constant_N_per_m": {"Sr": 80, "Bi": 68, "P": 61, "O": 112}, "rms_displacement_along_one_axis_at_298_K_Å": {"Sr": 0.121, "Bi": 0.098, "P": 0.108, "O": 0.095}, "rms_displacement_along_one_axis_at_0_K_Å": {"Sr": 0.047, "Bi": 0.036, "P": 0.058, "O": 0.06}, "rms_displacement_by_axis_at_298_K_Å": {"Sr": {"c": 0.117, "perpendicular to c": 0.123}, "Bi": {"c": 0.087, "perpendicular to c": 0.103}, "P": {"c": 0.094, "perpendicular to c": 0.114}, "O": {"c": 0.113, "perpendicular to c": 0.085}}}, "ground_state": {"method": "r²SCAN+rVV10", "program": "dft", "energy_above_hull_meV_per_atom": 3, "magnetic_order": "none"}, "notes_on_the_results": {"notes": ["The zone's boundary is listed only where a wave doubles the cell. The softest mode there has 98% of its kinetic energy on Sr. Sr moves furthest."]}, "run_times": {"this_property": ["r²SCAN+rVV10 single point (7 atoms, 200 k-points): 11 s on 4 vCPUs (AMD EPYC).", "r²SCAN+rVV10 single point, 39 runs: from 8 s (7 atoms, 200 k-points) to 22 s (14 atoms, 100 k-points) on 16 vCPUs (AMD EPYC), summing to 10 min.", "r²SCAN DFPT permittivity and Born charges with their ground state (7 atoms, 147 k-points, 1,176-point k-mesh for the density and further k-points of its own for the field's response): 52 s on 16 vCPUs (AMD EPYC).", "phonopy, phonon spectrum and thermal properties from given force constants (7 atoms): 2 s on 4 vCPUs (AMD EPYC).", "phonopy, phonon density of states from given force constants (7 atoms): 2 s on 4 vCPUs (AMD EPYC).", "phonopy, phonon dispersion from given force constants (7 atoms): 2 s on 4 vCPUs (AMD EPYC).", "Together these used 3.0 vCPU-hours."]}}